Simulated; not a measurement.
{"title": "H(g) + CH₃* → CH₂* + H₂(g), at a surface Si atom on otherwise H-covered 4H-SiC(0001)", "sort": "abstraction by a radical", "process": "epitaxy on 4H-SiC from the vapour, or its doping, pretreatment or contamination", "equation": "H(g) + CH₃* → CH₂* + H₂(g)", "surface": "H-covered 4H-SiC(0001): the face that ends in Si. Each dangling bond bears H, except at the reacting site. The site is two neighbouring top atoms (Si and Si), of which the first bears CH₃ and the second H. The step takes place at the first of those two atoms. In the equation, * marks a group on the surface.", "molecules": ["atomic hydrogen"], "series": [{"series": "abstraction by a radical, as the reaction changes (crystal: 4H-SiC; face: (0001); cover of the other sites: H; other atom's group: H; at a surface Si atom)", "what_changes": "the reaction", "here": "H(g) + CH₃* → CH₂* + H₂(g)"}, {"series": "abstraction by a radical, as the face changes (reaction: H(g) + CH₃* → CH₂* + H₂(g); crystal: 4H-SiC; cover of the other sites: H; other atom's group: H)", "what_changes": "the face", "here": "(0001), at a surface Si atom"}], "method": {"slab": "The slab has 8 atomic layers, and was built at the bulk's r²SCAN+rVV10 lattice constants. Its lowest two layers are held, as is the underside's ending of H. The top's reconstruction and cover were chosen, and weren't tested against others. For this record DFT relaxed all but the 36 held atoms of the slab's 123 (Si₄₈C₄₉H₂₆), in a periodic cell of 10.65 by 10.65 Å at 120° (0.98 nm²) that is 25 Å high.", "dft": "Plane-wave PAW DFT in our DFT code, with a cutoff of 510 eV (around which the plane waves fade out), a 2×2 mesh of k-points shifted from Γ by 0.5 and 0.5 of a step, Gaussian smearing of 0.02 eV and a dipole correction. Each gas is one molecule in a box, at the same cutoff. Structures were converged on r²SCAN+rVV10's own forces, to 0.03 eV/Å unless a doubt says otherwise, by our optimiser, in which a learned potential only chooses the next point. Each energy is then a single point with a search for lower electronic states, magnetic ones included. The values in HSE06-D3(BJ), rev-vdW-DF2, RPBE and ωB97M-V are such single points on r²SCAN+rVV10's structures, and not those methods' own minima or saddles. RPBE has no dispersion term, so can put a state that dispersion binds, as it does a large adsorbed molecule, far too high.", "search": "The radical was set down by rule at the most open site, and the path was sought in DFT from there. That came after searches with a learned potential had given no path. Each saddle has a negative curvature in DFT, and was followed down on both sides. Another path, or another reaction altogether, may exist.", "clusters": "A value “on a cluster” is the slab's in ωB97M-V, plus the named method's less ωB97M-V's on CH7Si, which is cut from each structure around the reacting atoms, with H on its 3 cut bonds. A gas is its own cluster. Those runs are our DFT code's, all-electron and scalar-relativistic, with the functionals in x2c-TZVPPall with added diffuse functions, and with no counterpoise correction. CCSD(T) is on restricted Hartree–Fock orbitals, with a frozen core and frozen natural orbitals, in x2c-TZVPPall, and MP2 adds the step to x2c-QZVPPall with diffuse functions, without extrapolating. Whatever the cluster leaves out, such as most of a molecule's binding by dispersion, stays the hybrid's. As a test of the cut, the change from r²SCAN+rVV10 to ωB97M-V in the barrier differs by 0.09 eV between cluster and slab, or 27% of that value.", "zero_point_terms": "They are harmonic, from the vibrations of 6 atoms at and around the reacting bonds, with all the others held. Each is for r²SCAN+rVV10's own states, and needn't suit a method whose value is between others."}, "known_errors": ["This sort of step missed our check against measurements. Against 3 measured activation energies for an H atom to take hydrogen from silicon or diamond, with zero-point terms added and the lowest of our mechanisms for each, r²SCAN+rVV10 was off by 0.15 eV on average (131% of their mean size), and too low in each. Most of that error is diamond's, as silicon has almost no barrier.", "On our structures, mostly of non-metals, VASP's single points repeated 133 of r²SCAN+rVV10's barriers to 0.008 eV on average (1% of their mean size), and 159 reaction energies to 0.012 eV (1%). A finer k-mesh moved such values by under 0.01 eV on average (under 1%), and by 0.17 eV at most.", "Energies are electronic ones, extrapolated to no smearing, with no zero-point, thermal or entropy terms and no spin–orbit coupling. They hold for this slab and coverage, and the slab's size wasn't varied for this case."], "reacting_bonds": {"site_and_mechanism": "the radical bonds to the H atom", "bonds_to_form": ["H124–H123"], "bonds_to_break": ["C120–H123"]}, "outcome": "One saddle was found on the path.", "values": [{"quantity": "barrier", "definition": "The energy of the saddle less that of the path's start. That minimum lies above the reactants apart in ωB97M-V, so there the rise from the gas is larger.", "eV": {"r²SCAN+rVV10": 0.33, "CCSD(T) on a cluster": 0.53, "HSE06-D3(BJ)": 0.43, "rev-vdW-DF2": 0.25, "RPBE": 0.28, "ωB97M-V": 0.5}, "agreement": "The slab's 4 methods with dispersion span 0.25 eV, or 76% of r²SCAN+rVV10's value.", "zero_point_term_to_add_eV": {"r²SCAN+rVV10": -0.07}}, {"quantity": "saddle's energy from the gas", "definition": "The energy of the saddle less that of the reactants apart. It's negative where the saddle lies below the gas's level.", "eV": {"r²SCAN+rVV10": 0.25, "CCSD(T) on a cluster": 0.55, "HSE06-D3(BJ)": 0.4, "rev-vdW-DF2": 0.17, "RPBE": 0.37, "ωB97M-V": 0.54}, "agreement": "The slab's 4 methods with dispersion agree on the sign, and span 0.37 eV, or 148% of r²SCAN+rVV10's value. RPBE, without dispersion, has the same sign as r²SCAN+rVV10.", "zero_point_term_to_add_eV": {"r²SCAN+rVV10": -0.04}}, {"quantity": "reverse barrier", "definition": "The energy of the saddle less that of the path's end.", "eV": {"r²SCAN+rVV10": 0.5, "CCSD(T) on a cluster": 0.69, "HSE06-D3(BJ)": 0.47, "rev-vdW-DF2": 0.44, "RPBE": 0.59, "ωB97M-V": 0.63}, "agreement": "The slab's 4 methods with dispersion span 0.19 eV, or 38% of r²SCAN+rVV10's value.", "zero_point_term_to_add_eV": {"r²SCAN+rVV10": 0.02}}, {"quantity": "largest rise", "definition": "Each method's own largest rise from one state to a later one, between the reactants and the products, among the states that it calculated. In r²SCAN+rVV10 it's from the path's start to the saddle.", "eV": {"r²SCAN+rVV10": 0.33, "CCSD(T) on a cluster": 0.55, "HSE06-D3(BJ)": 0.43, "rev-vdW-DF2": 0.25, "RPBE": 0.37, "ωB97M-V": 0.54}, "agreement": "The slab's 4 methods with dispersion span 0.29 eV, or 88% of r²SCAN+rVV10's value.", "zero_point_term_to_add_eV": {"r²SCAN+rVV10": -0.07}}, {"quantity": "adsorption energy", "definition": "The energy of the path's start less that of the reactants apart. It's negative where the gas binds, before it reacts. That state is only where the aimed path led.", "eV": {"r²SCAN+rVV10": -0.08, "CCSD(T) on a cluster": 0.02, "HSE06-D3(BJ)": -0.03, "rev-vdW-DF2": -0.08, "RPBE": 0.08, "ωB97M-V": 0.04}, "agreement": "The slab's 4 methods with dispersion disagree on the sign, and span 0.12 eV. RPBE, without dispersion, has the opposite sign to r²SCAN+rVV10.", "zero_point_term_to_add_eV": {"r²SCAN+rVV10": 0.03}}, {"quantity": "reaction energy", "definition": "The energy of the products apart less that of the reactants apart. It's negative where the step releases energy. The surface after was relaxed from this path's end, and may not be in its lowest form.", "eV": {"r²SCAN+rVV10": -0.22, "CCSD(T) on a cluster": -0.1, "HSE06-D3(BJ)": -0.02, "rev-vdW-DF2": -0.23, "RPBE": -0.23, "ωB97M-V": -0.05}, "agreement": "The slab's 4 methods with dispersion agree on the sign, and span 0.21 eV, or 95% of r²SCAN+rVV10's value. RPBE, without dispersion, has the same sign as r²SCAN+rVV10.", "zero_point_term_to_add_eV": {"r²SCAN+rVV10": -0.09}}, {"quantity": "reaction energy before anything leaves", "definition": "The energy of the path's end less that of the reactants apart.", "eV": {"r²SCAN+rVV10": -0.25, "CCSD(T) on a cluster": -0.15, "HSE06-D3(BJ)": -0.07, "rev-vdW-DF2": -0.28, "RPBE": -0.22, "ωB97M-V": -0.09}, "agreement": "The slab's 4 methods with dispersion agree on the sign, and span 0.21 eV, or 84% of r²SCAN+rVV10's value. RPBE, without dispersion, has the same sign as r²SCAN+rVV10.", "zero_point_term_to_add_eV": {"r²SCAN+rVV10": -0.06}}, {"quantity": "desorption energy of what leaves", "definition": "The energy of the products apart less that of the path's end. It includes the surface's relaxation afterwards, and no barrier to it was searched for.", "eV": {"r²SCAN+rVV10": 0.03, "CCSD(T) on a cluster": 0.05, "HSE06-D3(BJ)": 0.05, "rev-vdW-DF2": 0.04, "RPBE": -0.01, "ωB97M-V": 0.04}, "agreement": "The slab's 4 methods with dispersion agree on the sign, and span 0.02 eV.", "zero_point_term_to_add_eV": {"r²SCAN+rVV10": -0.03}}], "rate_constants": {"about": "log₁₀ of rates in s⁻¹ over one saddle at one site, by harmonic transition-state theory. Each takes its method's energies, and r²SCAN+rVV10's quantum vibrations of the atoms that the zero-point terms cover, with those under 50 cm⁻¹ raised to that. The spread is that of the methods with dispersion. It isn't the whole error, since tunnelling, other paths, anharmonic motion and the other atoms' entropy are left out. None is given where a barrier is too low for the theory, or from a molecule that the method binds by under 3kT. They haven't been checked against measurements, and aren't rates of growth or etching.", "tables": [{"of": "From the gas over the saddle. It's for a free site and an ideal gas at 1 Torr, and holds while adsorbed molecules mostly desorb again. None is given where they would mostly fill the site.", "rates": [{"celsius": 1100, "log10_per_second": {"r²SCAN+rVV10": 4.5, "CCSD(T) on a cluster": 3.4, "HSE06-D3(BJ)": 3.9, "rev-vdW-DF2": 4.8, "RPBE": 4.0, "ωB97M-V": 3.4}, "spread_in_decades": 1.4}, {"celsius": 1350, "log10_per_second": {"r²SCAN+rVV10": 4.6, "CCSD(T) on a cluster": 3.7, "HSE06-D3(BJ)": 4.1, "rev-vdW-DF2": 4.9, "RPBE": 4.2, "ωB97M-V": 3.7}, "spread_in_decades": 1.2}, {"celsius": 1600, "log10_per_second": {"r²SCAN+rVV10": 4.7, "CCSD(T) on a cluster": 3.9, "HSE06-D3(BJ)": 4.3, "rev-vdW-DF2": 4.9, "RPBE": 4.4, "ωB97M-V": 3.9}, "spread_in_decades": 1.0}]}]}, "states": {"about": "All of these are r²SCAN+rVV10's, unless a key names another method. An atom's number is its place in the cell, and a bonded neighbour is any atom within about 1.3 times the sum of the covalent radii, which at a saddle can be a mere contact. Energies count from the surface before the step, with any arriving gas far away. An imaginary wavenumber is from DFT's curvature along a direction that the optimiser's model gave, so its size is a lower limit. Stiff vibrations are the harmonic ones above 1300 cm⁻¹, of the atoms around the reacting bonds alone. Atoms' moments are Hirshfeld's. A slab's gap and edges are those of the whole thin slab at its k-points, surface states and underside included, so they aren't the material's own. Those points omit Γ, so they can overstate even the slab's gap, and serve only to compare states. Where a molecule has no bound empty level, its LUMO is a state of its box. The dipole is the whole cell's, and is positive where its positive end is on top.", "in_order": [{"state": "the surface before the step", "is": "a minimum", "lengths_Å": {"C120–H123": 1.09}, "stiff_vibrations_per_cm": [1442, 1443, 3039, 3117, 3118], "bonded_neighbours_Å": {"C120": "H122 1.09, H123 1.09, H121 1.09, Si5 1.87", "H123": "C120 1.09"}, "bader_charges_e": {"C120": -0.78, "H123": 0.02}, "gap_eV": {"r²SCAN+rVV10": 3.16, "HSE06-D3(BJ)": 3.76}, "band_edges_from_the_vacuum_eV": {"r²SCAN+rVV10": {"highest_filled": -6.0, "lowest_empty": -2.84}, "HSE06-D3(BJ)": {"highest_filled": -6.38, "lowest_empty": -2.62}}, "dipole_e_Å": -0.89}, {"state": "the arriving gas", "is": "an atom of H", "bonded_neighbours_Å": {"H124": "none"}, "bader_charges_e": {"H124": 0.0}, "moments_muB": {"molecule": 1.0, "H124": 1.0}}, {"state": "the path's start", "is": "a minimum", "energy_eV": -0.08, "lengths_Å": {"H124–H123": 2.43, "C120–H123": 1.09}, "stiff_vibrations_per_cm": [1441, 1442, 3034, 3107, 3117], "bonded_neighbours_Å": {"C120": "H122 1.09, H121 1.09, H123 1.09, Si5 1.87", "H123": "C120 1.09", "H124": "none"}, "bader_charges_e": {"C120": -0.78, "H123": 0.02, "H124": -0.01}, "moments_muB": {"cell": 1.0, "H124": 0.84}, "gap_eV": {"r²SCAN+rVV10": 2.96, "HSE06-D3(BJ)": 3.74}, "dipole_e_Å": -0.92}, {"state": "the saddle", "is": "a saddle", "energy_eV": 0.25, "lengths_Å": {"H124–H123": 0.9, "C120–H123": 1.39}, "angles_deg": {"C120–H123–H124": 170}, "imaginary_wavenumber_per_cm": 1099, "stiff_vibrations_per_cm": [1381, 1825, 3089, 3162], "bonded_neighbours_Å": {"C120": "H121 1.09, H122 1.09, H123 1.39, Si5 1.86", "H123": "H124 0.90, C120 1.39", "H124": "H123 0.90"}, "bader_charges_e": {"C120": -0.84, "H123": 0.08, "H124": -0.05}, "moments_muB": {"cell": 1.0, "C120": 0.4, "H124": 0.34}, "gap_eV": {"r²SCAN+rVV10": 2.25, "HSE06-D3(BJ)": 2.96}, "dipole_e_Å": -0.92}, {"state": "the path's end", "is": "a minimum", "energy_eV": -0.25, "lengths_Å": {"H124–H123": 0.74, "C120–H123": 3.18}, "stiff_vibrations_per_cm": [1386, 3124, 3212, 4403], "bonded_neighbours_Å": {"C120": "H122 1.08, H121 1.08, Si5 1.84", "H123": "H124 0.74", "H124": "H123 0.74"}, "bader_charges_e": {"C120": -0.84, "H123": 0.0, "H124": 0.0}, "moments_muB": {"cell": 1.0, "C120": 0.7}, "gap_eV": {"r²SCAN+rVV10": 2.39, "HSE06-D3(BJ)": 3.07}, "dipole_e_Å": -0.89}, {"state": "the surface after the step", "is": "a minimum", "stiff_vibrations_per_cm": [1387, 3127, 3214], "bonded_neighbours_Å": {"C120": "H122 1.08, H121 1.08, Si5 1.84"}, "bader_charges_e": {"C120": -0.84}, "moments_muB": {"cell": 1.0, "C120": 0.7}, "gap_eV": {"r²SCAN+rVV10": 2.43, "HSE06-D3(BJ)": 3.1}, "band_edges_from_the_vacuum_eV": {"r²SCAN+rVV10": {"highest_filled": -5.99, "lowest_empty": -3.56}, "HSE06-D3(BJ)": {"highest_filled": -6.36, "lowest_empty": -3.26}}, "dipole_e_Å": -0.89}, {"state": "the leaving gas", "is": "a molecule of H₂", "lengths_Å": {"H124–H123": 0.74}, "stiff_vibrations_per_cm": [4430], "bonded_neighbours_Å": {"H123": "H124 0.74", "H124": "H123 0.74"}, "bader_charges_e": {"H123": 0.0, "H124": 0.0}, "homo_lumo_gap_eV": {"r²SCAN+rVV10": 10.91, "HSE06-D3(BJ)": 11.48}}]}, "structures": {"about": "Positions in Å of the reacting groups and the atoms that hold them, with the vacuum along +z. The slab is periodic in its plane, so two bonded atoms may be printed a cell apart. The minima and saddles are r²SCAN+rVV10's.", "the path's start": "Si5 1.78 3.07 15.29; C120 1.78 3.07 17.16; H121 2.29 3.95 17.56; H122 0.76 3.07 17.56; H123 2.29 2.19 17.56; H124 3.61 0.27 18.26", "the saddle": "Si5 1.78 3.07 15.29; C120 1.74 3.14 17.15; H121 2.33 3.93 17.61; H122 0.76 3.07 17.62; H123 2.34 2.06 17.79; H124 2.69 1.45 18.34", "the path's end": "Si5 1.78 3.07 15.28; C120 1.80 3.03 17.12; H121 2.60 3.48 17.70; H122 1.02 2.57 17.71; H123 3.20 0.88 19.01; H124 3.48 0.42 19.52"}, "run_times": ["relaxations with the learned potential PET-MAD and D3(BJ) (123 atoms): 26 s on 8 vCPUs (Intel Xeon).", "search for the step's paths with the learned potential PET-MAD and D3(BJ), 2 runs (124 atoms): 4,609 to 12,158 s each on 16 vCPUs (AMD EPYC).", "search for the lowest product with the learned potential PET-MAD and D3(BJ), 2 runs (124 atoms): 104 to 179 s each on 16 vCPUs (AMD EPYC).", "r²SCAN+rVV10 relaxation in our DFT code, with the learned potential PET-MAD choosing the steps, 3 runs (122 to 123 atoms): 56 to 265 s each on 16 vCPUs (AMD EPYC, Intel Xeon).", "r²SCAN+rVV10 single point in our DFT code, with a search for lower electronic states, 6 runs (122 to 124 atoms): 60 to 352 s each on 16 vCPUs (AMD EPYC, Intel Xeon, Intel Xeon 6975P-C).", "r²SCAN+rVV10 relaxation of a molecule in our DFT code, with the learned potential PET-MAD choosing the steps, 3 runs (1 to 2 atoms): 35 to 69 s each on 8 vCPUs (AMD EPYC, Intel Xeon).", "r²SCAN+rVV10 single point of a molecule in our DFT code, with a search for lower electronic states, 3 runs (1 to 2 atoms): 34 to 62 s each on 8 vCPUs (AMD EPYC, Intel Xeon).", "rev-vdW-DF2 single point of a molecule in our DFT code, with a search for lower electronic states, 3 runs (1 to 2 atoms): 10 to 16 s each on 8 vCPUs (AMD EPYC, Intel Xeon).", "RPBE single point of a molecule in our DFT code, with a search for lower electronic states, 3 runs (1 to 2 atoms): 7 to 8 s each on 8 vCPUs (AMD EPYC, Intel Xeon).", "HSE06-D3(BJ) single point of a molecule in our DFT code, with a search for lower electronic states, 3 runs (1 to 2 atoms): 8 to 16 s each on 8 vCPUs (AMD EPYC, Intel Xeon).", "ωB97M-V single point of a molecule in our DFT code, with a search for lower electronic states, 3 runs (1 to 2 atoms): 18 to 47 s each on 8 vCPUs (AMD EPYC, Intel Xeon).", "rev-vdW-DF2 single point in our DFT code, with a search for lower electronic states, 2 runs (122 to 123 atoms): 48 to 144 s each on 16 vCPUs (AMD EPYC, Intel Xeon).", "RPBE single point in our DFT code, with a search for lower electronic states, 2 runs (122 to 123 atoms): 34 to 245 s each on 16 vCPUs (AMD EPYC, Intel Xeon).", "HSE06-D3(BJ) single point in our DFT code, with a search for lower electronic states (123 atoms): 15 s on one H200.", "ωB97M-V single point in our DFT code, with a search for lower electronic states (123 atoms): 35 s on one H200.", "HSE06-D3(BJ) single point in our DFT code, with a search for lower electronic states (122 atoms): 342 s on 16 vCPUs (Intel Xeon).", "ωB97M-V single point in our DFT code, with a search for lower electronic states (122 atoms): 2,536 s on 16 vCPUs (Intel Xeon).", "r²SCAN+rVV10 force constants by finite differences in our DFT code, 6 runs (122 to 124 atoms): 384 to 953 s each on 16 vCPUs (AMD EPYC, Intel Xeon, Intel Xeon 6975P-C).", "r²SCAN+rVV10 force constants by finite differences in our DFT code, 3 runs (1 to 2 atoms): 24 to 27 s each on 8 vCPUs (AMD EPYC).", "r²SCAN+rVV10 search for saddles and their ends in our DFT code, with the learned potential PET-MAD choosing the steps (124 atoms): 2,220 s on 16 vCPUs (Intel Xeon).", "rev-vdW-DF2 single points on 4 structures in our DFT code, with a search for lower electronic states (124 atoms): 269 s on 16 vCPUs (AMD EPYC).", "RPBE single points on 4 structures in our DFT code, with a search for lower electronic states (124 atoms): 394 s on 16 vCPUs (Intel Xeon).", "HSE06-D3(BJ) single points on 4 structures in our DFT code, with a search for lower electronic states (124 atoms): 61 s on one H100.", "ωB97M-V single points on 4 structures in our DFT code, with a search for lower electronic states (124 atoms): 162 s on one H100.", "single points of a molecule or a capped cluster in HSE06-D3(BJ), ωB97M-V, r²SCAN+rVV10, in a triple-zeta basis, in our DFT code, 7 runs (1 to 9 atoms): 3 to 10 s each on 8 vCPUs (AMD EPYC, Intel Xeon).", "CCSD(T) of a molecule or a capped cluster in a triple-zeta basis, with MP2 in a quadruple-zeta one, in our DFT code, 7 runs (1 to 9 atoms): 2 to 19 s each on 8 vCPUs (AMD EPYC, Intel Xeon)."]}